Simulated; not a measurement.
{"formula": "Tm5Ru2O12", "space_group": "C2/m", "property": "band gap", "method": {"name": "HSE06, without phonons or spin–orbit coupling", "program": "our DFT code", "known_error": "In our one test on a magnet of a 4d or 5d metal HSE06's gap was about 2 eV wider than the measured one, and in 44 magnetic insulators of 3d metals it missed by 0.7 eV on average."}, "notes": ["Whether the gap is direct is judged in the zone of the magnetic cell, which is twice as large as the crystal's primitive cell and folds its bands.", "Real 4f levels can lie within the gap, and absorb light below it.", "The remaining notes are on the crystal's structure and ground state.", "Tm is calculated as trivalent, with its 4f electrons held in the core, so their moment and levels are left out. Its PAW file is pslibrary's, regenerated with an added f projector that was set by agreement with VASP.", "Tm's empty 4f level may really lie below the conduction band, and narrow the gap.", "r²SCAN can choose the wrong magnetic order, or give one to a crystal that really has none."], "caution": "The crystal's structure or ground state is in some doubt; see the notes after the results.", "values": {"band_gap_eV": 2.35, "gap_type": "direct", "least_direct_gap_eV": 2.35}, "structure": {"cell": {"a": 12.103, "b": 5.706, "c": 7.206, "beta": 107.53}, "sites": [["Tm", "2a", 0, 0, 0], ["Tm", "4i", 0.3019, 0, 0.1389], ["Tm", "4i", 0.3106, 0, 0.6735], ["Ru", "4h", 0, 0.2363, 0.5], ["O", "4i", 0.0008, 0, 0.3035], ["O", "4i", 0.4995, 0, 0.3118], ["O", "8j", 0.1532, 0.251, 0.0734], ["O", "8j", 0.166, 0.2598, 0.5849]], "relaxed_in": "r²SCAN", "starting_structure": "a calculated one from the Alexandria database"}, "ground_state": {"method": "r²SCAN", "program": "our DFT code", "energy_above_hull_meV_per_atom": 0, "band_gap_eV": 1.25, "magnetic_order_without_4f_moments": "antiferromagnetic"}, "notes_on_the_results": {"notes": ["The remaining notes are on the crystal's structure and ground state.", "The ground state leaves out spin–orbit coupling, which is strong on Ru, and can change or remove the moments, and with them the order and any gap."]}, "run_times": {"this_property": ["Our DFT code, HSE06 single point with band energies (38 atoms, 18 k-points, bands at 6 k-points, spin-polarised): 13 min on 32 vCPUs (Intel Xeon)."]}}